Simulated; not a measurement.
{"formula": "Fe8SiO12", "space_group": "P2_1/m", "property": "relaxed structure and formation energy", "method": {"name": "r²SCAN+U (U = 2.5 eV on Fe)", "program": "dft", "known_error": "On oxides and halides with a U in our tests, it missed measured formation enthalpies by 0.03 eV per atom and volumes by 1% on average. Its competing phases and elements may have used any of our builds. Put on one zero, their energies agreed within 0.13 meV per atom in nine of ten, but about one magnetic run in fifty ended in another state."}, "notes": ["A learned potential took the relaxation's first steps, and DFT finished it. No distortion of lower symmetry was looked for, except any that an order of spins or orbitals brings, so the crystal may be unstable against one.", "The hull is built from a list of measured and predicted phases of these elements, in the same method. Most of those were relaxed by a learned potential and then loosely by DFT, which in a few left the potential's cell as it was.", "The energies of the metals with a U, and of O₂, F₂ and Cl₂, each have a shift that is fitted to measured formation enthalpies.", "A label such as Fe1 counts that element's sites, in the structure's order.", "The formation energy is relative to Fe's fitted energy, diamond Si and O₂'s fitted energy.", "Its gap is called direct or indirect in the zone of the magnetic cell, which is twice as large as the crystal's primitive cell and folds its bands.", "In our tests on oxides, the gap in r²SCAN with a U missed measured ones by 0.5 eV on average, and was about as often too wide as too narrow.", "r²SCAN+U can choose the wrong magnetic order, or give one to a crystal that really has none."], "caution": "Some of these results are doubtful; see the notes after them.", "structure": {"cell": {"a": 8.355, "b": 5.915, "c": 8.999, "beta": 90.26}, "sites": [["Fe", "2a", 0, 0, 0], ["Fe", "2e", 0.1371, 0.25, 0.6783], ["Fe", "2e", 0.3817, 0.25, 0.9898], ["Fe", "2e", 0.7523, 0.25, 0.8363], ["Fe", "2e", 0.7545, 0.25, 0.1625], ["Fe", "2e", 0.7832, 0.25, 0.4985], ["Fe", "4f", 0.4949, 0.0166, 0.3352], ["Si", "2e", 0.1314, 0.25, 0.3295], ["O", "2e", 0.0074, 0.25, 0.1863], ["O", "2e", 0.0273, 0.25, 0.4852], ["O", "2e", 0.5081, 0.25, 0.1667], ["O", "2e", 0.5124, 0.25, 0.8187], ["O", "2e", 0.5291, 0.25, 0.5077], ["O", "2e", 0.9962, 0.25, 0.8406], ["O", "4f", 0.2444, 0.0226, 0.3314], ["O", "4f", 0.2487, 0.5068, 0.9891], ["O", "4f", 0.2618, 0.5119, 0.6744]], "relaxed_in": "r²SCAN+U (U = 2.5 eV on Fe)", "before_relaxation": {"source": "a calculated one from the Materials Project", "space_group": "P2_1/m", "cell": {"a": 8.484, "b": 6.003, "c": 9.12, "beta": 90.72}, "sites": [["Fe", "2a", 0, 0, 0], ["Fe", "2e", 0.1353, 0.25, 0.6756], ["Fe", "2e", 0.3814, 0.25, 0.991], ["Fe", "2e", 0.7524, 0.25, 0.8346], ["Fe", "2e", 0.7536, 0.25, 0.1656], ["Fe", "2e", 0.7831, 0.25, 0.5009], ["Fe", "4f", 0.4952, 0.0131, 0.3367], ["Si", "2e", 0.1312, 0.25, 0.3282], ["O", "2e", 0.0072, 0.25, 0.1859], ["O", "2e", 0.0281, 0.25, 0.4831], ["O", "2e", 0.5078, 0.25, 0.1713], ["O", "2e", 0.5094, 0.25, 0.8176], ["O", "2e", 0.5293, 0.25, 0.508], ["O", "2e", 0.9963, 0.25, 0.8376], ["O", "4f", 0.2448, 0.0234, 0.3313], ["O", "4f", 0.2488, 0.5106, 0.9888], ["O", "4f", 0.26, 0.5141, 0.6728]]}}, "values": {"formation_energy_eV_per_atom": -1.826, "energy_above_hull_meV_per_atom": 8, "band_gap_eV": 0.81, "gap_is_direct": true, "least_direct_gap_eV": 0.81, "density_g_per_cm3": 4.98, "volume_Å3_per_atom": 10.59, "magnetic_order": "antiferromagnetic", "kind_of_order_is_decided_in_this_method": true, "net_moment_μB_per_formula_unit": 0.0, "dimensions_of_bonding": 3, "is_polar": false, "nearest_neighbours_Å": {"Si–O": 1.64, "Fe–O": 1.87}, "neighbours": {"Fe1 and Fe4": "6 O at 2.01 to 2.24 Å [FeO₆ octahedron, angles 85 to 94°]", "Fe2 and Fe3": "4 O at 1.87 to 1.96 Å [FeO₄ tetrahedron, angles 104 to 113°]", "Fe5": "6 O at 1.98 to 2.12 Å [FeO₆ octahedron, angles 85 to 95°]", "Fe6": "6 O at 2.04 to 2.24 Å [FeO₆ octahedron, angles 82 to 98°]", "Fe7": "6 O at 2.04 to 2.13 Å and 1 Fe at 2.76 Å [FeO₆ octahedron, angles 83 to 98°]", "Si": "4 O (2 at 1.64 and 2 at 1.65 Å) [SiO₄ tetrahedron]", "O1 and O7": "1 Si at 1.64 to 1.65 Å and 3 Fe at 2.09 to 2.24 Å", "O2": "1 Si at 1.65 Å and 2 Fe at 1.96 and 2.04 Å", "O3, O4, O6, O8 and O9": "4 Fe at 1.87 to 2.13 Å", "O5": "5 Fe (2 at 2.10, 1 at 2.12 and 2 at 2.13 Å)"}, "shortest_distances_of_other_pairs_Å": {"Fe–Si": 3.14}, "lowest_mixture_of_other_formulas": [{"formula": "Fe3O4", "space_group": "Imma", "share_of_atoms": 0.667, "formation_energy_eV_per_atom": -1.65, "structure_is_from": "the Materials Project"}, {"formula": "Fe2SiO4", "space_group": "Pnma", "share_of_atoms": 0.333, "formation_energy_eV_per_atom": -2.203, "structure_is_from": "the Materials Project"}], "energy_above_that_mixture_meV_per_atom": 8}, "notes_on_the_results": {"notes": ["Through its 4 to 6 O, each Fe shares edges with 0 to 7 Fe, and corners with 3 to 12 Fe (Fe–O–Fe 114 to 165°) and 0 to 3 Si. Through its 4 O, Si shares corners with 11 Fe.", "No other structure of this formula was found to lie lower.", "Occupations of the d shells' natural orbitals, out of 1 for each spin, with U = 2.5 eV on Fe: Fe1, majority 1.00 × 2, 0.99 × 2, 0.98 and minority 0.92, 0.16, 0.09, 0.05, 0.04; Fe2, majority 1.00 × 2, 0.99 × 3 and minority 0.22 × 2, 0.18, 0.14, 0.13; Fe3, majority 0.99 × 5 and minority 0.22 × 2, 0.20, 0.14, 0.13; Fe4, majority 1.00 × 2, 0.99 × 2, 0.98 and minority 0.96, 0.15, 0.09, 0.04 × 2. Other sites are left out.", "The electrons with a U may settle in several states, and this is the lowest that a search found in this cell."]}, "run_times": {"relaxation_and_ground_state": ["The learned potential PET-OMat, first guess at the structure, which DFT may not use (42 atoms): 11 s on 4 vCPUs (AMD EPYC).", "r²SCAN+U single point, 72 runs: from 16 s (42 atoms, 48 k-points, light settings) to 5.6 min (42 atoms, 48 k-points, spin-polarised, light settings) on 16 vCPUs, summing to 1.7 h.", "r²SCAN+U search for the lowest filling of the orbitals, 2 runs (spin-polarised, light settings): 11 min (84 atoms, 4 k-points) and 14 min (42 atoms, 8 k-points) on 16 vCPUs (Intel Xeon).", "r²SCAN+U relaxation, 5 runs (spin-polarised): from 2.0 min (84 atoms, 24 k-points, 8 steps) to 11 min (42 atoms, 48 k-points, 9 steps) on 16 vCPUs, summing to 31 min.", "r²SCAN+U single point with band energies, 2 runs (84 atoms, 60 k-points, spin-polarised): 2.1 min (bands at 40 k-points) and 2.6 min (bands at 70 k-points) on 16 vCPUs (AMD EPYC).", "Together these used 44 vCPU-hours."]}}